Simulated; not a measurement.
{"formula": "Mg4Rh3Zn", "space_group": "I4/mmm", "property": "Bader charges", "method": {"name": "r²SCAN, with Bader's analysis of the density", "program": "our DFT code", "known_error": "In our tests on over 100 crystals, our DFT code's and VASP's mean charges of an element differed by 0.01 e in the median, and by about 0.3 e at most, in perchlorates, where our DFT code's match a calculation with all the electrons."}, "notes": ["A Bader charge is not an oxidation state: in a salt it's usually smaller, and in an alloy it also counts how the atoms share the space.", "Our own script averages the atoms' charges, and gives any maximum of the density on a bond between two like atoms of a non-metal or metalloid to those atoms.", "Electrons between the atoms, as in an electride, count as an atom's unless the density has a maximum there."], "structure": {"cell": {"a": 4.441, "c": 12.255}, "sites": [["Mg", "8g", 0, 0.5, 0.1302], ["Rh", "2a", 0, 0, 0], ["Rh", "4e", 0, 0, 0.2523], ["Zn", "2b", 0, 0, 0.5]], "relaxed_in": "r²SCAN", "starting_structure": "a calculated one from the Alexandria database"}, "values": {"mean_charges_e": {"Mg": 1.58, "Rh": -1.83, "Zn": -0.81}, "mean_basin_volumes_Å3": {"Mg": 5.3, "Rh": 26.3, "Zn": 20.8}}, "ground_state": {"method": "r²SCAN", "program": "our DFT code", "energy_above_hull_meV_per_atom": 15, "magnetic_order": "none"}, "run_times": {"this_property": ["Our DFT code, r²SCAN single point with Bader charges (8 atoms, 800 k-points): 12 s on 4 vCPUs (AMD EPYC)."]}}